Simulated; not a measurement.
{"formula": "C8H6N6NiZn", "space_group": "C2/c", "property": "spin–orbit splittings at the band edges", "method": {"name": "r²SCAN with spin–orbit coupling", "program": "dft", "known_error": "In our tests on 11 semiconductors with no atom heavier than tellurium, r²SCAN's split-off energies were typically 5% under the measured ones (in Carrier and Wei, arXiv:cond-mat/0403409), while its gaps are usually too narrow, and its spin splittings have had only one test against measurement (Sakano et al., arXiv:1205.3005)."}, "notes": ["The bands, and so the gap, were made self-consistent with spin–orbit coupling, with no atom moved.", "The crystal has an inversion, which with time reversal keeps every level twofold, so no band's spins are split.", "Coordinates of k are in the reciprocal axes of the conventional cell.", "The remaining notes are on the crystal's structure and ground state.", "The gap in r²SCAN+rVV10 is typically 20 to 30% too narrow, by our tests."], "caution": "The crystal's structure or ground state is in some doubt; see the notes after the results.", "structure": {"cell": {"a": 12.521, "b": 7.524, "c": 12.266, "beta": 100.28}, "sites": [["Zn", "4e", 0, 0.143, 0.25], ["Ni", "4c", 0.25, 0.25, 0], ["C", "8f", 0.1248, 0.2916, 0.6108], ["C", "8f", 0.1319, 0.3609, 0.5026], ["C", "8f", 0.1544, 0.111, 0.9078], ["C", "8f", 0.159, 0.2453, 0.1006], ["N", "8f", 0.0946, 0.019, 0.8508], ["N", "8f", 0.0992, 0.2417, 0.1626], ["N", "8f", 0.138, 0.419, 0.4166], ["H", "8f", 0.0533, 0.3463, 0.6384], ["H", "8f", 0.1975, 0.3284, 0.6696], ["H", "8f", 0.1191, 0.147, 0.6073]], "relaxed_in": "r²SCAN+rVV10", "starting_structure": "a measured one from the Crystallography Open Database"}, "values": {"r²SCAN_gap_without_the_coupling_eV": 3.38, "r²SCAN_gap_with_the_coupling_eV": 3.37, "valence_top_at": "zone-boundary point k = (1, 0, 0)", "conduction_bottom_at": "near k = (0.25, 0, 0.42)", "valence_spin_splitting_meV": 0, "valence_spin_splitting_coefficient_α_eV_Å": 0, "conduction_spin_splitting_meV": 0, "conduction_spin_splitting_coefficient_α_eV_Å": 0}, "ground_state": {"method": "r²SCAN+rVV10", "program": "dft", "energy_above_hull_meV_per_atom": 272, "magnetic_order": "none"}, "notes_on_the_results": {"notes": ["Without the coupling, neither edge is a threefold level that lies clear of the other bands, so no split-off energy is given.", "The remaining notes are on the crystal's structure and ground state.", "Its volume ends 7% smaller than in the measured structure from which it began."]}, "run_times": {"this_property": ["r²SCAN single point (44 atoms, 18 k-points): 17 s on 4 vCPUs (AMD EPYC).", "r²SCAN single point (44 atoms, 75 k-points): 15 s on 16 vCPUs (AMD EPYC).", "r²SCAN single point with band energies, 2 runs (44 atoms, 18 k-points): 11 s (bands at 17 k-points) and 18 s (bands at 56 k-points) on 16 vCPUs (AMD EPYC).", "r²SCAN+SOC single point with band energies (44 atoms, 18 k-points, with a search for the band edges over many further k-points): 31 s on 16 vCPUs (AMD EPYC).", "Together these used 21 vCPU-minutes."]}}